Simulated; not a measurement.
{"formula": "Sc3SeBr4Cl3", "space_group": "P3m1", "property": "spin–orbit splittings at the band edges", "method": {"name": "r²SCAN with spin–orbit coupling", "program": "dft", "known_error": "In our tests on 11 semiconductors with no atom heavier than tellurium, r²SCAN's split-off energies were typically 5% under the measured ones (in Carrier and Wei, arXiv:cond-mat/0403409), while its gaps are usually too narrow, and its spin splittings have had only one test against measurement (Sakano et al., arXiv:1205.3005)."}, "notes": ["The bands, and so the gap, were made self-consistent with spin–orbit coupling, with no atom moved.", "The remaining notes are on the crystal's structure and ground state.", "The gap of a halide in r²SCAN+rVV10 is typically 25 to 35% too narrow, by our tests."], "values": {"r²SCAN_gap_without_the_coupling_eV": 2.85, "r²SCAN_gap_with_the_coupling_eV": 2.73, "valence_top_at": "Γ", "conduction_bottom_at": "Γ", "valence_spin_splitting_meV": 8, "valence_spin_splitting_coefficient_α_eV_Å": "under 0.05", "conduction_spin_splitting_meV": 0}, "structure": {"cell": {"a": 7.559, "c": 6.11}, "sites": [["Sc", "3d", 0.1588, 0.8412, 0], ["Se", "1a", 0, 0, 0.2544], ["Br", "1b", "1/3", "2/3", 0.7396], ["Br", "3d", 0.4984, 0.5016, 0.2351], ["Cl", "3d", 0.8432, 0.1568, 0.7685]], "relaxed_in": "r²SCAN+rVV10", "starting_structure": "a calculated one from the Open Quantum Materials Database"}, "ground_state": {"method": "r²SCAN+rVV10", "program": "dft", "energy_above_hull_meV_per_atom": 26, "magnetic_order": "none"}, "notes_on_the_results": {"notes": ["Without the coupling, the conduction edge at Γ has three levels within 226 meV. With it, the second pair of levels there lies 2.9 meV higher than the first, and the third 227 meV higher. The closest fit to one threefold level has a split-off energy of 4.3 meV. That doesn't count as a value, since unrelated levels can fit so small an energy by chance.", "Without the coupling, the valence edge isn't a threefold level that lies clear of the other bands, so it gets no split-off energy.", "Spins at the valence edge: the band's two branches lie 8.1 meV apart. The edge lies 0.080 Å⁻¹ from Γ, where time reversal makes them meet, and under 1 meV higher than the band there. Near Γ they have no splitting that is linear in k, or one with a coefficient under 0.05 eV Å. The fit gives about 0.012, which is too small to be resolved here.", "Spins at the conduction edge: the band's two branches lie within 1 meV of each other. At Γ the level is fourfold, or nearly, so no one linear coefficient describes it."]}, "run_times": {"this_property": ["r²SCAN single point, 2 runs (11 atoms): 12 s (36 k-points) and 21 s (150 k-points) on 4 vCPUs (Intel Xeon).", "r²SCAN single point with band energies, 4 runs (11 atoms, 36 k-points): from 12 s (bands at 13 k-points) to 26 s (bands at 40 k-points) on 4 vCPUs (Intel Xeon), summing to 70 s.", "r²SCAN+SOC single point with band energies (11 atoms, 36 k-points, with a search for the band edges over many further k-points): 32 s on 16 vCPUs (Intel Xeon).", "Together these used 15 vCPU-minutes."]}}